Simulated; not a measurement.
{"formula": "C12H11CuIN3O", "space_group": "P-1", "property": "band gap under pressure", "method": {"name": "r²SCAN+rVV10, from cells of slightly less and more volume with the shape and atoms relaxed, at 0 K", "program": "dft", "known_error": "In our tests of r²SCAN on nine mostly stiff crystals without moments, the gap's dE/d ln V was on average 1.0 eV from the measured one and its dE/dP 7 meV per GPa, though a soft crystal's error per GPa can be many times that."}, "notes": ["Its molecules, chains or layers are only weakly bound to one another, so the modulus, and any slope per GPa, is rough.", "The slopes leave out spin–orbit coupling, which can change them.", "The remaining notes are on the crystal's structure and ground state.", "r²SCAN binds monovalent Cu in halides too weakly against divalent Cu and the metal, by 0.3 to 0.5 eV for each Cu atom in our tests against measurement. So it makes the real CuCl, CuBr and CuI unstable, and halides with less Cu too stable.", "r²SCAN+rVV10 puts Cu's and Ag's filled d levels too high, so such a compound's gap is typically 0.6 to 1.1 eV too narrow, and can close."], "structure": {"cell": {"a": 8.008, "b": 9.276, "c": 9.716, "alpha": 90.19, "beta": 73.58, "gamma": 64.43}, "sites": [["Cu", "2i", 0.079, 0.0336, 0.0867], ["C", "2i", 0.0149, 0.2328, 0.7567], ["C", "2i", 0.0451, 0.3513, 0.1592], ["C", "2i", 0.0934, 0.4789, 0.1603], ["C", "2i", 0.1286, 0.7963, 0.2967], ["C", "2i", 0.1257, 0.3962, 0.598], ["C", "2i", 0.2299, 0.6971, 0.3819], ["C", "2i", 0.2523, 0.471, 0.0488], ["C", "2i", 0.2513, 0.9756, 0.3213], ["C", "2i", 0.3083, 0.2092, 0.956], ["C", "2i", 0.3407, 0.7433, 0.4419], ["C", "2i", 0.3582, 0.335, 0.9446], ["C", "2i", 0.347, 0.8878, 0.4141], ["O", "2i", 0.2264, 0.2837, 0.4996], ["N", "2i", 0.0189, 0.3857, 0.731], ["N", "2i", 0.1529, 0.2176, 0.0616], ["N", "2i", 0.1467, 0.9303, 0.2606], ["H", "2i", 0.0121, 0.7771, 0.128], ["H", "2i", 0.0864, 0.6442, 0.7651], ["H", "2i", 0.1602, 0.1358, 0.7003], ["H", "2i", 0.1079, 0.5194, 0.5872], ["H", "2i", 0.2233, 0.584, 0.3986], ["H", "2i", 0.2932, 0.5685, 0.0416], ["H", "2i", 0.2596, 0.0858, 0.293], ["H", "2i", 0.3904, 0.0985, 0.8795], ["H", "2i", 0.4188, 0.67, 0.5109], ["H", "2i", 0.4279, 0.9304, 0.461], ["H", "2i", 0.4816, 0.326, 0.8563], ["I", "2i", 0.3038, 0.8214, 0.8492]], "relaxed_in": "r²SCAN+rVV10", "starting_structure": "a measured one from the Crystallography Open Database"}, "values": {"gap_slope_with_pressure_meV_per_GPa": -113, "gap_slope_with_log_volume_eV": 1.14, "least_direct_gap_slope_with_log_volume_eV": 1.12, "hydrostatic_bulk_modulus_GPa": 10.1}, "ground_state": {"method": "r²SCAN+rVV10", "program": "dft", "energy_above_hull_meV_per_atom": 222, "band_gap_eV": 1.73, "band_gap_with_spin_orbit_eV": 1.71, "magnetic_order": "none"}, "notes_on_the_results": {"notes": ["With 2% less and more volume (steps of 0.02 in ln V), and the shape and atoms relaxed, the pressure changes by +0.22 and −0.18 GPa, which is a bulk modulus of 10.1 GPa. Each 1% of volume changes a by 0.43%, b by 0.09% and c by 0.22%, and the angles too.", "The r²SCAN+rVV10 gap changes by −24 meV when squeezed and by +22 meV when stretched, so dE/d ln V is 1.14 eV and dE/dP is −113.3 meV per GPa.", "The least direct gap changes by −23 meV when squeezed and by +22 meV when stretched, so its dE/d ln V is 1.12 eV and its dE/dP is −110.9 meV per GPa."]}, "run_times": {"this_property": ["r²SCAN+rVV10 relaxation in a fixed cell, 11 runs (58 atoms, 80 k-points): from 53 s (5 steps) to 6.3 min (10 steps) on 16 vCPUs, summing to 37 min.", "r²SCAN+rVV10 single point with band energies, 3 runs (58 atoms, 18 k-points): from 31 s (bands at 53 k-points) to 2.0 min (bands at 64 k-points) on 16 vCPUs (Intel Xeon), summing to 3.1 min.", "Together these used 11 vCPU-hours."]}}